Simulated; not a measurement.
{"formula": "ZrCo2Si2", "space_group": "I4/mmm", "property": "phonon-limited electrical resistivity", "method": {"name": "Harmonic phonons and their coupling to the electrons by linear response in r²SCAN, without spin–orbit coupling, and then the Boltzmann equation, whose result our own script scales to the converged plasma energy", "program": "dft", "known_error": "In our tests it gave 0.35 to 1.6 times the measured resistivities of 37 compounds, and typically 0.85 times."}, "notes": ["The mesh of phonons stands for a supercell 11 Å wide. The electrons' smearing of 0.4 eV, with which the phonons were calculated, can hide a weak charge-density wave. For the sums over the Fermi surface, the phonons and their coupling were interpolated onto a much denser mesh.", "The resistivity that is given without an axis is the inverse of the conductivity's mean over directions, the mean free path is a mean too, and the plasma energy a root mean square.", "In our tests on 20 superconductors, λ in r²SCAN was typically 1.5 times the value inferred from experiment."], "caution": "Some of these results are doubtful; see the notes after them.", "values": {"resistivity_300K_microohm_cm": 12, "resistivity_by_axis_300K_microohm_cm": {"a": 18, "c": 7.5}, "resistivity_rise_300K_percent_per_K": 0.4, "resistivity_77K_microohm_cm": 1.4, "resistivity_of_8nm_wire_along_best_of_three_axes_300K_microohm_cm": 16, "current_weighted_mean_free_path_300K_nm": 11, "drude_lifetime_300K_fs": 20, "electronic_thermal_conductivity_by_wiedemann_franz_300K_W_per_m_K": 60, "plasma_energy_eV": 4.4, "plasma_energy_by_axis_eV": {"a": 3.8, "c": 5.6}, "root_mean_square_fermi_speed_1e6_m_per_s": 0.49, "states_of_both_spins_at_fermi_level_per_eV_per_atom": 0.41, "electron_phonon_coupling_lambda": 0.21, "transport_electron_phonon_coupling": 0.23, "phonon_energy_below_which_half_of_the_transport_coupling_lies_meV": 21, "phonon_energy_below_which_half_of_the_resistivity_at_77K_lies_meV": 19}, "structure": {"cell": {"a": 3.72, "c": 9.598}, "sites": [["Zr", "2a", 0, 0, 0], ["Co", "4d", 0, 0.5, 0.25], ["Si", "4e", 0, 0, 0.3772]], "relaxed_in": "r²SCAN", "starting_structure": "a calculated one from the Materials Project"}, "ground_state": {"method": "r²SCAN", "program": "dft", "energy_above_hull_meV_per_atom": 0, "magnetic_order": "none"}, "notes_on_the_results": {"notes": ["In μΩ cm, the resistivity is 1207 times the transport coupling, λ_tr, over the square of the plasma energy in eV, times 0.90 for how fully 300 K excites the phonons, and times 0.96 for the rest: the current favours the states that scatter least, and the bands change within kT of the Fermi level. The rise with temperature and the value at 77 K are by Ziman's formula, which at 77 K lay 10 to 80% above the full Boltzmann equation in our tests.", "The wire is a square one along c, the best of three directions at right angles, whose walls scatter every electron diffusely. Wires in other directions may differ: in our two tests on cubic metals, they gave up to 7% more in NiAl, and about twice as much in ReO₃.", "The mean free path isn't scaled to the converged plasma energy, and its convergence with the mesh for the Fermi surface wasn't checked. With an eighth of the points on the mesh for the Fermi surface, the resistivity comes out 2% lower, and changes by up to 2% along single directions, and the wire's differs by 1%. The full mesh's density of states is within 3% of the converged one. The phonons' own mesh wasn't refined. The phonons were calculated directly at none of the wavevectors that would double the primitive cell, so an instability there could be missed."]}, "run_times": {"this_property": ["r²SCAN single point, 2 runs (5 atoms): 7 s (147 k-points) and 10 s (1,600 k-points) on 4 vCPUs (AMD EPYC).", "r²SCAN relaxation (5 atoms, 576 k-points, 2 steps): 8 s on 4 vCPUs (AMD EPYC).", "r²SCAN DFPT electron–phonon coupling with its ground state, Boltzmann resistivity and Eliashberg equations (5 atoms, 9×9×9 k-mesh, 3×3×3 q-mesh, 22×22×22 fine k- and q-mesh): 19 min on 60 vCPUs (Intel Xeon).", "Together these used 19 vCPU-hours."]}}